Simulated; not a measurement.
{"title": "Infrared bands before and after a step. AsH₂C(CH₃)₃(g) → AsHC(CH₃)₃* + H*, at two bonded surface atoms (bare Al and bare As) on AlAs(110)", "sort": "dissociative adsorption", "process": "epitaxy on AlAs from the vapour, or its doping, pretreatment or contamination", "equation": "AsH₂C(CH₃)₃(g) → AsHC(CH₃)₃* + H*", "surface": "AlAs(110): unreconstructed, and the face of cleavage rather than the usual one of growth. It is clean. The site is two bonded surface atoms (Al and As), which are bare. In the equation, * marks a group on the surface.", "molecules": ["tert-butylarsine"], "series": [{"series": "dissociative adsorption, as the reaction changes (crystal: AlAs; face: (110); cover of the other sites: none; at two bonded surface atoms (bare Al and bare As))", "what_changes": "the reaction", "here": "AsH₂C(CH₃)₃(g) → AsHC(CH₃)₃* + H*"}, {"series": "dissociative adsorption, as the crystal changes (reaction: AsH₂C(CH₃)₃(g) → AsHC(CH₃)₃* + H*; face: (110); cover of the other sites: none; site: two bonded surface atoms)", "what_changes": "the crystal", "here": "AlAs, at two bonded surface atoms (bare Al and bare As)"}, {"series": "dissociative adsorption, as the face changes (reaction: AsH₂C(CH₃)₃(g) → AsHC(CH₃)₃* + H*; crystal: AlAs; cover of the other sites: none)", "what_changes": "the face", "here": "(110), at two bonded surface atoms (bare Al and bare As)"}], "method": {"structures": "The slab has 5 atomic layers, and was built at the bulk's r²SCAN+rVV10 lattice constants. Its lowest layer is held, as is the underside's ending of H. The top's reconstruction and cover were chosen, and weren't tested against others. A learned potential (or in a few steps a rule) proposed the step's product, and r²SCAN+rVV10 in our DFT code relaxed it and the surface before the step. Lower forms may exist. The periodic cell is 12.02 by 11.33 Å at 90°, with about 10 Å of vacuum along z. For this record each method relaxed all but the 24 held atoms again, in that same cell, by our quasi-Newton optimiser on VASP's forces, to 0.015 eV/Å unless a doubt says otherwise.", "dft": "Plane-wave PAW DFT in VASP 6.6.1, with a cutoff of 520 eV, a 2×2 mesh of k-points shifted from Γ by 0.5 and 0.5 of a step, Gaussian smearing of 0.02 eV, a dipole correction, and no spin unless a note says so. The slab's As has no semicore shells, but for some or all of the atoms that move. A value is r²SCAN+rVV10's unless it names another method.", "vibrations": "Each method's force constants are from central differences of its forces, at ±0.03 Å, or ±0.015 Å for an H on C, N, O, F or another H. Only the atoms whose positions are listed move: the added and the reacting groups, some other groups whose bond to H the step stretches, shortens or turns, and some of the atoms that hold them. The others are held in place, and atoms that a translation of the slab relates share their constants.", "bands": "A band gathers nearby modes with one assignment, and gives their summed intensity and their mean wavenumber, weighted by the intensities of r²SCAN+rVV10's modes. Another method's modes, and those with every moving H replaced by D, are matched by overlap, and left out where that is poor. Modes under 300 cm⁻¹ aren't given, nor the slab's own, nor most that are dark because like groups move out of phase. A band's coupling is the kinetic energy that the held neighbours would have as free masses, as a share of its own. It's stated from 4%, where the band is less sure, and the band is left out from 8%, or from 30% for a ligand's own motion. Some that are given still lie among the slab's own phonons, and would mix with them.", "assignments": "Our code makes the assignments, by each bond's share of the potential energy and the bends' kinetic energies. Shares are rough for bends, and for bonds in a ring or a bridge, so a name with a share under half is unsure too. “On” lists a group's bonded neighbours, and a dash says nothing of a bond's order. Symmetric and antisymmetric compare a bridge's bonds to like atoms, and otherwise the like bonds of the atom that is named first. A skeletal bend changes the directions of the named atom's bonds to heavy atoms. Its share is scaled down above 1100 cm⁻¹, where such motion is mostly recoil. A force constant is the Cartesian one between the bond's two atoms, along the bond, and not a valence one.", "intensities": "An intensity is the usual double-harmonic one, per mole of cells, for only the named directions of the field. The normal one is from the slope of the whole cell's dipole, so it includes the slab's screening, and is that for a field in the vacuum. That slope is found from the forces in fields of ±0.1 V/Å. The in-plane one sums both directions, from PBEsol's Born charges by perturbation theory, with no dipole correction. These are rough on so few k-points, and what their sum misses zero by is taken off the slab's own heavy atoms. ", "anharmonicity": "“With anharmonicity” is an estimate for stretches of H, which takes each bond as a Morse oscillator whose exponent is from DFT's forces at ±0.06 Å, with one exponent for all of a carbon's H. It's rough for hydrogen-bonded groups."}, "known_errors": ["Against 31 measured bands of groups on semiconductors, r²SCAN+rVV10's wavenumbers (with anharmonicity for stretches of H, and otherwise harmonic) are a median 0.6% off, or 12 cm⁻¹, with 12 too high. 30 are within 6%, and the worst is 7% off. Of 23 differences of 20 cm⁻¹ or more between like bands, 23 have the right sign, and their median error is 30%. That passed our marks, which were a median of 2.5%, nine in ten within 6%, four signs in five, and differences to 50%.", "Intensities weren't checked on surfaces. In 21 measured bands of 8 small gases, r²SCAN+rVV10's are a median 18% off, and lie between 0.7 and 1.6 times the measured ones, which are themselves unsure by 10 to 20%.", "On 10 structures, letting one more shell of atoms move moved the bands above 1200 cm⁻¹ by a median of under 0.1% (at most 0.9%), and moved or split the lower ones by a median 0.7% (at most 7.4%). The former's intensities of over 10 km/mol changed by a median of under 1% (at most 87%).", "On 10 structures, a cutoff of 800 eV with finer grids (or on a metal a finer k-mesh and semicore shells) moved the bands above 1200 cm⁻¹ by a median 0.4% (at most 0.9%), and moved or split the lower ones by a median 0.2% (at most 2.1%). The former's intensities of over 10 km/mol changed by a median 3% (at most 25%).", "Wavenumbers are unscaled, and are for this one structure at rest, with its periodic images moving in phase. Overtones, Fermi resonances, line widths, temperature, other conformers and sites, and coupling to groups that are held are all left out."], "after_the_step": {"moving_atoms": "AlAs₂C₄H₁₁", "modes_given": "37 of 54", "bands": [{"assignment": "antisymmetric C–H stretch of CH₃ on C", "at": "C75 C79 C83", "modes": 6, "harmonic_per_cm": {"r²SCAN+rVV10": 3064, "rev-vdW-DF2": 2978, "PBEsol": 2991}, "range_per_cm": [3036, 3090], "by_field_per_cm": {"normal": 3052, "in_plane": 3071}, "with_anharmonicity_per_cm": 2933, "harmonic_with_D_per_cm": 2268, "normal_intensity_km_per_mol": {"r²SCAN+rVV10": 47, "rev-vdW-DF2": 45, "PBEsol": 37}, "in_plane_intensity_km_per_mol": {"PBEsol": 84}, "bond_Å": {"r²SCAN+rVV10": 1.095, "rev-vdW-DF2": 1.104, "PBEsol": 1.106}, "force_constant_eV_per_Å2": 29.3}, {"assignment": "symmetric C–H stretch of CH₃ on C", "at": "C75 C79 C83", "modes": 3, "harmonic_per_cm": {"r²SCAN+rVV10": 2982, "rev-vdW-DF2": 2904, "PBEsol": 2908}, "range_per_cm": [2973, 2989], "by_field_per_cm": {"normal": 2988, "in_plane": 2979}, "with_anharmonicity_per_cm": 2850, "harmonic_with_D_per_cm": 2144, "normal_intensity_km_per_mol": {"r²SCAN+rVV10": 50, "rev-vdW-DF2": 46, "PBEsol": 39}, "in_plane_intensity_km_per_mol": {"PBEsol": 98}, "bond_Å": {"r²SCAN+rVV10": 1.097, "rev-vdW-DF2": 1.106, "PBEsol": 1.107}, "force_constant_eV_per_Å2": 28.8}, {"assignment": "As–H stretch of AsH on three Al", "at": "As4", "modes": 1, "harmonic_per_cm": {"r²SCAN+rVV10": 2186, "rev-vdW-DF2": 2091, "PBEsol": 2125}, "with_anharmonicity_per_cm": 2105, "harmonic_with_D_per_cm": 1556, "normal_intensity_km_per_mol": {"r²SCAN+rVV10": 3.5, "rev-vdW-DF2": 3.7, "PBEsol": 2.7}, "in_plane_intensity_km_per_mol": {"PBEsol": 130}, "bond_Å": {"r²SCAN+rVV10": 1.512, "rev-vdW-DF2": 1.527, "PBEsol": 1.522}, "force_constant_eV_per_Å2": 16.9}, {"assignment": "As–H stretch of AsH on Al and C", "at": "As73", "modes": 1, "harmonic_per_cm": {"r²SCAN+rVV10": 2162, "rev-vdW-DF2": 2071, "PBEsol": 2053}, "with_anharmonicity_per_cm": 2081, "harmonic_with_D_per_cm": 1539, "normal_intensity_km_per_mol": {"r²SCAN+rVV10": 2.3, "rev-vdW-DF2": 2.5, "PBEsol": 2.1}, "in_plane_intensity_km_per_mol": {"PBEsol": 85}, "bond_Å": {"r²SCAN+rVV10": 1.519, "rev-vdW-DF2": 1.534, "PBEsol": 1.536}, "force_constant_eV_per_Å2": 16.5}, {"assignment": "antisymmetric deformation of CH₃ on C", "at": "C75 C79 C83", "modes": 6, "harmonic_per_cm": {"r²SCAN+rVV10": 1479, "rev-vdW-DF2": 1435, "PBEsol": 1411}, "range_per_cm": [1454, 1496], "harmonic_with_D_per_cm": 1062, "normal_intensity_km_per_mol": {"r²SCAN+rVV10": 4.9, "rev-vdW-DF2": 5.1, "PBEsol": 5.5}, "in_plane_intensity_km_per_mol": {"PBEsol": 30}}, {"assignment": "umbrella of CH₃ on C", "at": "C75 C79 C83", "modes": 3, "harmonic_per_cm": {"r²SCAN+rVV10": 1379, "rev-vdW-DF2": 1346, "PBEsol": 1321}, "range_per_cm": [1371, 1406], "harmonic_with_D_per_cm": 1048, "normal_intensity_km_per_mol": {"r²SCAN+rVV10": 4.5, "rev-vdW-DF2": 4.4, "PBEsol": 7.5}, "in_plane_intensity_km_per_mol": {"PBEsol": 21}}, {"assignment": "C–C stretch of CH₃ on C", "at": "C75 C79 C83", "share_percent": 35, "mixed_with": "rock of CH₃ on C (19%)", "modes": 2, "harmonic_per_cm": {"r²SCAN+rVV10": 1231, "rev-vdW-DF2": 1197, "PBEsol": 1200}, "range_per_cm": [1226, 1236], "normal_intensity_km_per_mol": {"r²SCAN+rVV10": 0.9, "rev-vdW-DF2": 0.6, "PBEsol": 0.5}, "in_plane_intensity_km_per_mol": {"PBEsol": 6.9}, "bond_Å": {"r²SCAN+rVV10": 1.524, "rev-vdW-DF2": 1.529, "PBEsol": 1.522}, "force_constant_eV_per_Å2": 17.4}, {"assignment": "rock of CH₃ on C", "at": "C75 C79 C83", "modes": 1, "harmonic_per_cm": {"r²SCAN+rVV10": 1174, "rev-vdW-DF2": 1138, "PBEsol": 1127}, "harmonic_with_D_per_cm": 1026, "normal_intensity_km_per_mol": {"r²SCAN+rVV10": 18, "rev-vdW-DF2": 15, "PBEsol": 16}, "in_plane_intensity_km_per_mol": {"PBEsol": 27}}, {"assignment": "rock of CH₃ on C", "at": "C75 C79 C83", "share_percent": 77, "modes": 2, "harmonic_per_cm": {"r²SCAN+rVV10": 1037, "rev-vdW-DF2": 1006, "PBEsol": 996}, "range_per_cm": [1033, 1040], "harmonic_with_D_per_cm": 827, "normal_intensity_km_per_mol": {"r²SCAN+rVV10": 1.1, "rev-vdW-DF2": 1.0, "PBEsol": 1.2}, "in_plane_intensity_km_per_mol": {"PBEsol": 4.4}}, {"assignment": "rock of CH₃ on C", "at": "C75 C79 C83", "share_percent": 66, "mixed_with": "C–C stretch of CH₃ on C (28%)", "modes": 3, "harmonic_per_cm": {"r²SCAN+rVV10": 951, "rev-vdW-DF2": 925, "PBEsol": 916}, "range_per_cm": [942, 959], "harmonic_with_D_per_cm": 738, "normal_intensity_km_per_mol": {"r²SCAN+rVV10": 0.2, "rev-vdW-DF2": 0.2, "PBEsol": 0.2}, "in_plane_intensity_km_per_mol": {"PBEsol": 1.8}}, {"assignment": "C–C stretch of CH₃ on C", "at": "C75 C79 C83", "modes": 1, "harmonic_per_cm": {"r²SCAN+rVV10": 822, "rev-vdW-DF2": 800, "PBEsol": 813}, "harmonic_with_D_per_cm": 713, "normal_intensity_km_per_mol": {"r²SCAN+rVV10": 0.4, "rev-vdW-DF2": 0.7, "PBEsol": 1.1}, "in_plane_intensity_km_per_mol": {"PBEsol": 0.0}, "bond_Å": {"r²SCAN+rVV10": 1.524, "rev-vdW-DF2": 1.529, "PBEsol": 1.522}, "force_constant_eV_per_Å2": 17.4}, {"assignment": "bend of AsH on Al and C", "at": "As73", "modes": 1, "harmonic_per_cm": {"r²SCAN+rVV10": 729, "rev-vdW-DF2": 700, "PBEsol": 692}, "harmonic_with_D_per_cm": 527, "normal_intensity_km_per_mol": {"r²SCAN+rVV10": 4.7, "rev-vdW-DF2": 4.5, "PBEsol": 4.4}, "in_plane_intensity_km_per_mol": {"PBEsol": 33}}, {"assignment": "bend of AsH on three Al", "at": "As4", "modes": 1, "harmonic_per_cm": {"r²SCAN+rVV10": 578, "rev-vdW-DF2": 555, "PBEsol": 552}, "harmonic_with_D_per_cm": 420, "normal_intensity_km_per_mol": {"r²SCAN+rVV10": 0.0, "rev-vdW-DF2": 0.0, "PBEsol": 0.0}, "in_plane_intensity_km_per_mol": {"PBEsol": 62}}, {"assignment": "bend of AsH on three Al", "at": "As4", "share_percent": 78, "modes": 1, "harmonic_per_cm": {"r²SCAN+rVV10": 528, "rev-vdW-DF2": 513, "PBEsol": 505}, "harmonic_with_D_per_cm": 376, "normal_intensity_km_per_mol": {"r²SCAN+rVV10": 0.0, "rev-vdW-DF2": 0.0, "PBEsol": 0.0}, "in_plane_intensity_km_per_mol": {"PBEsol": 53}}, {"assignment": "skeletal bend at C on As and three C", "at": "C74", "share_percent": 28, "mixed_with": "C–As stretch of AsH on Al and C (24%); bend of AsH on Al and C (16%)", "modes": 1, "harmonic_per_cm": {"r²SCAN+rVV10": 524, "rev-vdW-DF2": 507, "PBEsol": 503}, "harmonic_with_D_per_cm": 451, "normal_intensity_km_per_mol": {"r²SCAN+rVV10": 0.1, "rev-vdW-DF2": 0.2, "PBEsol": 0.1}, "in_plane_intensity_km_per_mol": {"PBEsol": 2.2}}, {"assignment": "bend of AsH on Al and C", "at": "As73", "share_percent": 63, "mixed_with": "skeletal bend at C on As and three C (16%)", "modes": 1, "harmonic_per_cm": {"r²SCAN+rVV10": 509, "rev-vdW-DF2": 493, "PBEsol": 487}, "harmonic_with_D_per_cm": 382, "normal_intensity_km_per_mol": {"r²SCAN+rVV10": 1.1, "rev-vdW-DF2": 0.8, "PBEsol": 0.8}, "in_plane_intensity_km_per_mol": {"PBEsol": 65}}, {"assignment": "skeletal bend at C on As and three C", "at": "C74", "share_percent": 64, "mixed_with": "rock of CH₃ on C (19%)", "modes": 2, "harmonic_per_cm": {"r²SCAN+rVV10": 389, "rev-vdW-DF2": 376, "PBEsol": 366}, "range_per_cm": [385, 390], "harmonic_with_D_per_cm": 325, "normal_intensity_km_per_mol": {"r²SCAN+rVV10": 0.1, "rev-vdW-DF2": 0.1, "PBEsol": 0.2}, "in_plane_intensity_km_per_mol": {"PBEsol": 4.8}}, {"assignment": "Al–As stretch of AsH on Al and C", "at": "As73", "share_percent": 58, "mixed_with": "motion of the slab's own bonds (39%)", "modes": 1, "harmonic_per_cm": {"r²SCAN+rVV10": 366, "rev-vdW-DF2": 348, "PBEsol": 351}, "harmonic_with_D_per_cm": 365, "normal_intensity_km_per_mol": {"r²SCAN+rVV10": 6.4, "rev-vdW-DF2": 5.2, "PBEsol": 4.8}, "in_plane_intensity_km_per_mol": {"PBEsol": 17}, "bond_Å": {"r²SCAN+rVV10": 2.463, "rev-vdW-DF2": 2.486, "PBEsol": 2.47}, "force_constant_eV_per_Å2": 6.8}], "agreement": "rev-vdW-DF2's wavenumbers lie a mean 3.3% below r²SCAN+rVV10's, and it agrees on the order of 22 of 22 pairs of bands 20 to 200 cm⁻¹ apart. PBEsol's wavenumbers lie a mean 3.8% below r²SCAN+rVV10's, and it agrees on the order of 22 of 22 pairs of bands 20 to 200 cm⁻¹ apart.", "positions_Å": "As4 2.05 4.27 13.90; Al8 4.21 5.61 14.20; As73 3.69 6.77 16.31; C74 5.24 6.40 17.57; C75 4.99 7.30 18.77; H76 5.77 7.13 19.53; H77 5.02 8.36 18.49; H78 4.02 7.10 19.24; C79 5.16 4.93 17.99; H80 5.92 4.73 18.76; H81 4.18 4.69 18.41; H82 5.35 4.26 17.15; C83 6.60 6.72 16.96; H84 7.39 6.55 17.71; H85 6.81 6.08 16.11; H86 6.66 7.76 16.63; H87 1.84 3.32 15.06; H88 4.23 8.10 15.82"}, "difference_spectrum": {"about": "r²SCAN+rVV10's harmonic spectrum of the moving groups alone, after the step less before, for a field along the normal, with Gaussian lines 20 cm⁻¹ wide at half height. These are its largest peaks above 1100 cm⁻¹ that come from the bands given, each as the km/mol of one line of the same height. A band that only shifts makes a loss beside a gain, though one of the two can be too low or too weak to be listed. Gases aren't included. Nor are any groups that were held, whose intensities can change by as much or more, as an adsorbate screens or turns them.", "peaks": [{"per_cm": 3082, "gain": 9.6, "mostly": "antisymmetric C–H stretch of CH₃ on C"}, {"per_cm": 3060, "gain": 12, "mostly": "antisymmetric C–H stretch of CH₃ on C"}, {"per_cm": 3037, "gain": 26, "mostly": "antisymmetric C–H stretch of CH₃ on C"}, {"per_cm": 2988, "gain": 49, "mostly": "symmetric C–H stretch of CH₃ on C"}, {"per_cm": 2185, "gain": 3.6, "mostly": "As–H stretch of AsH on three Al"}, {"per_cm": 2163, "gain": 2.4, "mostly": "As–H stretch of AsH on Al and C"}, {"per_cm": 1486, "gain": 4.1, "mostly": "antisymmetric deformation of CH₃ on C"}, {"per_cm": 1406, "gain": 1.8, "mostly": "umbrella of CH₃ on C"}, {"per_cm": 1371, "gain": 2.6, "mostly": "umbrella of CH₃ on C"}, {"per_cm": 1174, "gain": 18, "mostly": "rock of CH₃ on C"}]}, "notes": ["No bands were calculated before the step, where the reacting site has only bare atoms."], "run_times": ["r²SCAN+rVV10 relaxation in VASP, after a rough warm-up in PBEsol (88 atoms): 1,355 s on 32 vCPUs (AMD EPYC).", "r²SCAN+rVV10 force constants and dipole derivatives by finite differences in VASP, after a rough warm-up in PBEsol, 5 runs (88 atoms): 3,619 to 7,890 s each on 32 vCPUs (AMD EPYC, Intel Xeon).", "r²SCAN+rVV10 forces in two fields along the normal in VASP, after a rough warm-up in PBEsol (88 atoms): 846 s on 32 vCPUs (AMD EPYC).", "rev-vdW-DF2 relaxation in VASP, after a rough warm-up in PBEsol (88 atoms): 2,359 s on 16 vCPUs (AMD EPYC).", "rev-vdW-DF2 force constants and dipole derivatives by finite differences in VASP, after a rough warm-up in PBEsol, 3 runs (88 atoms): 7,118 to 9,030 s each on 16 vCPUs (AMD EPYC).", "rev-vdW-DF2 forces in two fields along the normal in VASP, after a rough warm-up in PBEsol (88 atoms): 1,012 s on 16 vCPUs (AMD EPYC).", "PBEsol relaxation in VASP, after a rough warm-up in PBEsol (88 atoms): 720 s on 16 vCPUs (AMD EPYC).", "PBEsol force constants and dipole derivatives by finite differences in VASP, after a rough warm-up in PBEsol, 3 runs (88 atoms): 2,713 to 4,723 s each on 16 vCPUs (AMD EPYC).", "PBEsol Born charges by perturbation theory in VASP, after a rough warm-up in PBEsol (88 atoms): 2,455 s on 16 vCPUs (AMD EPYC).", "PBEsol forces in two fields along the normal in VASP, after a rough warm-up in PBEsol (88 atoms): 531 s on 16 vCPUs (AMD EPYC)."]}